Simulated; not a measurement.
{"property": "migration barrier of a dopant or an impurity", "host": "GeO2", "host_structure": "α-quartz", "guest": "P", "defect": "interstitial P", "charge": -1, "unpaired_electrons": 0, "choice_of_charge": "A rough first look in r²SCAN tried the charges +5, +3, +1 and −1. This one was taken as the lowest of those over part of the gap. It needn't be the stable one at a given Fermi level.", "definition": "The highest point of the lowest path that was found on which the guest can travel without end in at least one direction, counted from the defect's lowest form (a form is a relaxed local minimum), at a fixed charge and spin. As for diffusion in equilibrium, the path needn't pass through that form, though a guest that starts there has to get out of it first. The guest may take a host atom's site while that atom stays beside it (within 3.3 Å for the lowest form, unless the path has a lower one, and about 4.7 Å on the way, or 0.3 Å more in the larger cell). It leaves out the energy to form the defect, and any trapping at others.", "method": "Plane-wave PAW DFT in our DFT code, on the host's r²SCAN lattice, with the supercell fixed and all atoms free. Forms were relaxed from many starts and joined by climbing-image elastic bands, in r²SCAN at 420 eV, in 72 sites with one mean-value k-point. The search then went on from its low forms and hops in 243 sites with the Γ point. In all it took 213 relaxations and 193 bands in r²SCAN. r²SCAN's barrier is from single points on the deciding structures, at 520 eV with one mean-value k-point. HSE06's adds to each of those the change from r²SCAN to HSE06 in the 72-site cell, where both relaxed the forms and the bands. HSE06 had no search of its own. The barrier has no spin polarisation. Single points at 420 eV, with the searches' k-points, then tested the lowest form and the highest saddle against r²SCAN's triplet and, if that lay under 2.5 eV above, against a start with opposite spins. Warnings about magnetism can come from those. A charged cell has a uniform background, and no correction, which would nearly cancel in a barrier. There is no zero-point, thermal, spin–orbit or added dispersion term.", "known_errors": "Against measured barriers of interstitials, r²SCAN missed 13 in covalent semiconductors, mostly silicon, by 0.11 eV on average (at worst 0.75 too low); 5 of H, Li and He in TiO₂, SnO₂ and In₂O₃ by 0.42 eV on average (at worst 1.15 too low); and 10 loosely measured ones, most in nitrides, by 0.43 eV on average (at worst 1.15 too low). HSE06 did about as well. None was of a halogen or in HfO₂, ZrO₂ or Al₂O₃, and a measured barrier can include trapping or be along a harder direction. The search can miss a lower form or path. A second one, with other random starts and twice the effort, moved 3 of 97 barriers by over 0.1 eV. VASP, on the same structures, came within 0.02 eV of 18 r²SCAN barriers of closed-shell defects in hosts with a gap, on average, and 0.11 at worst.", "doubts": ["Some of these results are doubtful; see the notes after them."], "migration_barrier_eV": {"r2SCAN": 2.05, "HSE06": 2.11}, "r2SCAN_barrier_is_for_travel": "in all three dimensions", "directions": {"about": "These are r²SCAN's as relaxed, and those by extent count from form A. Directions and planes are in the conventional cell, and stand for their equivalents, which together may span more dimensions than one path does. All but the lowest had a lighter search, and so are upper bounds.", "r2SCAN_barriers_by_extent_of_travel_eV": {"in all three dimensions": 2.04}}, "path": {"about": "Structures and energies here are r²SCAN's as relaxed, before the final single points, and energies count from form A. A letter stands for all of a form's copies by symmetry, and a hop may be taken either way. Up to five of the lowest forms are listed, with those on the path. Other atoms than those named may lie well off their sites.", "forms": {"A": {"r2SCAN_energy_eV": 0.0, "is": "P 0.7 Å from a site of O, with a displaced O atom 1.6 Å from it. Nearest to the guest are 1 O at 1.62 Å."}, "B": {"r2SCAN_energy_eV": 0.08, "is": "P 0.8 Å from a site of O, with a displaced O atom 1.6 Å from it. Nearest to the guest are 1 O at 1.59 Å."}, "C": {"r2SCAN_energy_eV": 0.09, "is": "P 0.4 Å from a site of Ge, with a displaced Ge atom 2.3 Å from it. Nearest to the guest are 3 O at 1.55 to 1.60 Å."}, "D": {"r2SCAN_energy_eV": 0.1, "is": "P 0.6 Å from a site of O, with a displaced O atom 1.6 Å from it. Nearest to the guest are 1 O at 1.61 Å."}, "E": {"r2SCAN_energy_eV": 0.17, "is": "P on a site of Ge, with a displaced Ge atom 3.3 Å from it. Nearest to the guest are 4 O at 1.59 to 1.65 Å and 1 O at 1.86 Å."}, "F": {"r2SCAN_energy_eV": 0.18, "is": "P between the sites, with a displaced O atom 1.6 Å from it. Nearest to the guest are 1 O at 1.55 Å."}, "G": {"r2SCAN_energy_eV": 0.27, "is": "P 0.6 Å from a site of O, with a displaced O atom 1.6 Å from it. Nearest to the guest are 1 O at 1.59 Å."}, "H": {"r2SCAN_energy_eV": 0.98, "is": "P between the sites. Nearest to the guest are 1 O at 1.65 Å."}, "I": {"r2SCAN_energy_eV": 1.06, "is": "P 0.9 Å from a site of O, with a displaced O atom 1.7 Å from it. Nearest to the guest are 1 O at 1.66 Å."}, "J": {"r2SCAN_energy_eV": 1.55, "is": "P between the sites. Nearest to the guest are 2 O at 1.64 to 1.69 Å."}}, "hops": [{"hop": 1, "between": ["A", "G"], "largest_moves": "O by 1.3 Å and P by 0.8 Å", "r2SCAN_energies_along_it_eV": [0.0, 0.09, 0.13, 0.4, 0.27]}, {"hop": 2, "between": ["I", "G"], "largest_moves": "O by 1.2 Å and P by 0.7 Å", "r2SCAN_energies_along_it_eV": [1.06, 1.17, 1.51, 0.67, 0.27]}, {"hop": 3, "between": ["J", "I"], "largest_moves": "O by 1.1 Å and P by 0.8 Å", "r2SCAN_energies_along_it_eV": [1.55, 1.72, 2.04, 1.32, 1.06], "is_the_highest": true}, {"hop": 4, "between": ["H", "J"], "largest_moves": "P by 1.1 Å and O by 1.1 Å", "r2SCAN_energies_along_it_eV": [0.98, 1.23, 1.86, 1.67, 1.55]}, {"hop": 5, "between": ["H", "B"], "largest_moves": "O by 1.2 Å and P by 0.4 Å", "r2SCAN_energies_along_it_eV": [0.98, 1.07, 1.36, 0.37, 0.08]}, {"hop": 6, "between": ["B", "F"], "largest_moves": "P by 1.7 Å", "r2SCAN_energies_along_it_eV": [0.08, 0.26, 1.0, 0.33, 0.18]}, {"hop": 7, "between": ["A", "F"], "largest_moves": "O by 1.5 Å and P by 0.6 Å", "r2SCAN_energies_along_it_eV": [0.0, 0.04, 0.16, 0.2, 0.18]}], "a_sequence_of_hops_that_repeats": [1, 2, 3, 4, 5, 6, 7], "at_the_highest_saddle": "Nearest to the guest are 1 O at 1.68 Å."}, "r2SCAN_as_relaxed_by_sites_in_the_supercell_eV": {"72": 2.1, "243": 2.04, "72, for the larger cell's form and saddle": 2.15}, "structures": {"about": "The cells are the host's r²SCAN ones. The atoms are those within 4.5 Å of the guest, in Å from it, as r²SCAN relaxed them. The saddle needn't lie beside the lowest form.", "space_group": "P3_121 (152)", "conventional_cell_ang": [[4.986, 0.0, 0.0], [-2.493, 4.318, 0.0], [0.0, 0.0, 5.677]], "supercell_ang": [[-7.48, 12.955, 0.0], [-7.48, -12.955, 0.0], [0.0, 8.637, 17.032]], "lowest_form": ["P 0.00 0.00 0.00", "O -0.96 -0.59 1.16", "Ge -1.66 0.00 -1.52", "Ge 0.21 2.16 0.61", "O 1.66 -1.62 1.89", "Ge -0.02 -1.84 2.43", "O -2.61 -1.36 -0.91", "O 1.91 2.17 1.08", "O 2.67 -1.31 -0.86", "O -0.80 -0.41 -3.03", "Ge -2.28 -2.25 0.61", "O -0.05 3.24 -0.76", "O 2.44 1.38 -1.81", "O -0.84 -3.00 1.32", "O -0.03 -2.86 -1.82", "O -0.66 2.78 2.03", "O -0.15 -0.39 3.48", "Ge 2.61 -2.30 0.59", "O -2.75 1.30 -1.98", "Ge 3.54 0.12 -1.29", "O -3.14 1.85 1.06", "Ge 0.04 -1.90 -3.30", "O -3.22 -1.60 1.97", "Ge -2.31 2.46 2.48", "O 2.01 -3.84 0.04", "O 1.69 -1.58 -3.76"], "highest_saddle": ["P 0.00 0.00 0.00", "O -1.11 1.15 -0.52", "O 2.13 -0.46 -0.21", "Ge 0.57 -0.74 -2.11", "Ge 0.56 1.52 1.67", "O -0.16 -2.38 -1.82", "Ge 2.83 1.10 -0.09", "Ge -2.83 1.16 -0.52", "O -0.89 -2.80 1.12", "O 0.17 0.63 3.17", "O -0.58 0.10 -3.20", "O 2.25 1.99 1.35", "Ge -0.03 -3.28 -0.34", "O 1.94 -1.32 2.32", "O -3.36 -0.46 -0.90", "O 2.42 2.04 -1.54", "O -0.38 2.98 2.05", "O 1.62 -3.44 0.22", "Ge 0.95 -0.85 3.66", "O -3.33 1.68 1.07", "O 1.87 -1.13 -3.29", "O -3.12 -1.32 2.10", "O -0.78 3.85 -0.83", "Ge 2.45 -2.82 1.62", "Ge -2.56 -2.89 1.57", "O -3.11 2.37 -1.76", "Ge -0.22 1.46 -4.20", "Ge -1.81 3.46 -2.20"]}, "notes_on_the_results": {"doubts": ["In r²SCAN a form with the displaced host atom further from the guest, or the host further rearranged, lies up to 0.3 eV below the lowest compact form. It isn't the zero here, so the barrier may be too low by that much, or the defect may break up before it travels."]}, "warnings_in_any_run_including_those_set_aside": {"cutoff_below_recommended": "The cutoff of 420 eV is below the recommended 500 eV.", "barrier_in_doubt": "The path is highest at an end point, so it has no barrier, to the accuracy of force_tolerance.", "neb_end_point": "The last end point is at least 0.043 eV higher than another geometry on the same side of the energy maximum, so the barrier from this end point is underestimated.", "lost_moment": "An atom or the cell lost its initial magnetic moment."}, "run_times": ["a first look at one charge, with several r²SCAN relaxations side by side, in our DFT code (73 atoms): 297 s on 16 vCPUs (AMD EPYC).", "a stretch of the search, which is many r²SCAN relaxations and elastic bands, in our DFT code, 5 runs (73 to 244 atoms): 2,826 to 6,409 s each on 16 vCPUs (AMD EPYC).", "r²SCAN single point, in our DFT code, 2 runs (73 atoms): 13 to 16 s each on 16 vCPUs (AMD EPYC).", "r²SCAN single point, at the higher cutoff and on the finer mesh, in our DFT code, 6 runs (244 atoms): 52 to 92 s each on 16 vCPUs (AMD EPYC).", "relaxations in r²SCAN and then in HSE06, in our DFT code, 3 runs (73 atoms): 61 to 105 s each on 16 vCPUs (AMD EPYC).", "elastic bands in r²SCAN and then in HSE06, with their ends' relaxations, in our DFT code, 3 runs (73 atoms): 318 to 541 s each on 16 vCPUs (AMD EPYC).", "HSE06 single point, in our DFT code (73 atoms): 39 s on 16 vCPUs (AMD EPYC).", "r²SCAN single points that test a closed shell against spin-polarised states, in our DFT code (244 atoms): 157 s on 16 vCPUs (AMD EPYC).", "r²SCAN and HSE06 single points that test a closed shell against spin-polarised states, in our DFT code, 2 runs (73 atoms): 153 to 189 s each on 16 vCPUs (AMD EPYC)."]}